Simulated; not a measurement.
{"formula": "Nd3TaO7", "space_group": "C222_1", "property": "surface energy and band edges", "of": {"face": "(0 1 1)", "termination": "O, with O at 0.17 Å, O at 0.31 Å and 2 O at 0.47 Å beneath it as cut"}, "method": {"name": "r²SCAN on a slab, with HSE06 for the band edges that are marked so", "program": "our DFT code", "known_error": "In our tests on ten faces, ionisation energies were on average 0.4 eV off in HSE06 and 0.8 in r²SCAN, and up to 1.1 and 1.7 too low (MgO), and seven faces' affinities 0.3 and 0.4 eV off on average, and up to 0.9 and 1.2; the surface energy is untested."}, "notes": ["The band edges are the crystal's own, and leave out the face's states in the gap.", "The cut breaks 11.6 Nd–O (2.39 to 2.48 Å) and 1.9 Ta–O (2.02 Å) bonds per nm², for the two new faces together.", "The band edges leave out the 4f levels of Nd, which may really lie in the gap and set the ionisation energy or the affinity.", "The slab is bare and stoichiometric. A learned potential (PET-OMat) chose its cut and starting positions, from which r²SCAN relaxed it, with its middle held. A reconstruction may have been missed.", "The remaining notes are on the crystal's structure and ground state.", "Nd is calculated as trivalent, with its 4f electrons held in the core, so their moment and levels are left out. Its PAW file is pslibrary's, regenerated with an added f projector that was set by agreement with VASP.", "The gap in r²SCAN is usually too narrow, but the 4f levels that are left out, above all Pr's and Tb's, can really lie inside a wide gap, and make the real one narrower still.", "With spin–orbit coupling a gap in r²SCAN is usually too narrow, so it needn't be nearer the real one than the gap without.", "The ground state's values with spin–orbit coupling are our DFT code's without it, plus the changes that VASP finds in r²SCAN, since our DFT code can't add it with our PAW files that hold 4f electrons in the core."], "caution": "Some of these results are doubtful; see the notes after them.", "values": {"surface_energy_J_per_m2": 0.95, "ionisation_energy_eV": 6.21, "electron_affinity_eV": 2.13, "ionisation_energy_hse06_eV": 6.91, "electron_affinity_hse06_eV": 1.77, "gap_at_face_eV": 3.85, "filled_surface_states_above_valence_top_eV": 0.22, "tensile_surface_stress_averaged_over_directions_N_per_m": 2.0, "outer_atoms_move_out_from_slab_middle_A": {"O": -0.07}}, "structure": {"cell": {"a": 7.766, "b": 10.863, "c": 7.665}, "sites": [["Nd", "4a", -0.0335, 0, 0], ["Nd", "8c", 0.2326, 0.2689, 0.2588], ["Ta", "4a", 0.4985, 0, 0], ["O", "4b", 0, 0.1368, 0.25], ["O", "4b", 0, 0.442, 0.25], ["O", "4b", 0, 0.8704, 0.25], ["O", "8c", 0.1735, 0.3744, 0.5396], ["O", "8c", 0.1988, 0.3796, 0.9778]], "relaxed_in": "r²SCAN", "starting_structure": "a measured one from the Crystallography Open Database", "slab": {"atoms": 132, "thickness_A": 18.8, "surface_cell": {"a": 7.77, "b": 13.29, "gamma": 90.0}}}, "ground_state": {"method": "r²SCAN", "program": "our DFT code", "energy_above_hull_meV_per_atom": 0, "magnetic_order_without_4f_moments": "none"}, "notes_on_the_results": {"notes": ["Relaxing moves O atoms by up to 1.1 Å, so the values are of a face that has rearranged, and may no longer end as it was cut.", "The values leave out spin–orbit coupling, which takes the crystal's gap from 4.07 to 3.96 eV, and can move both band edges.", "The remaining notes are on the crystal's structure and ground state.", "The ground state's band edges weren't searched for again with spin–orbit coupling, so its gap with that may be too wide."]}, "run_times": {"this_property": ["The learned potential PET-OMat, first guess at the structure, which DFT may not use (22 atoms): 8 s on 4 vCPUs (Intel Xeon).", "The learned potential PET-OMat, screening and relaxations of candidate slabs, 4 runs: from 1.8 min (at most 128 atoms, 1 face) to 6.7 min (at most 128 atoms, 13 faces) on 16 vCPUs (Intel Xeon), summing to 14 min.", "Our DFT code, r²SCAN relaxation in a fixed cell, 6 runs (cell with vacuum): from 38 s (66 atoms, 9 k-points, 6 steps) to 2.5 min (132 atoms, 6 k-points, 7 steps) on 16 vCPUs, summing to 7.5 min.", "Our DFT code, r²SCAN single point, 9 runs (cell with vacuum): from 16 s (44 atoms, 9 k-points) to 78 s (66 atoms, 9 k-points) on 16 vCPUs, summing to 5.9 min.", "Our DFT code, r²SCAN single point, 5 runs: from 24 s (22 atoms, 36 k-points) to 56 s (44 atoms, 4 k-points, cell with vacuum) on 4 vCPUs (Intel Xeon), summing to 3.5 min.", "Our DFT code, r²SCAN single point with band energies, 3 runs (cell with vacuum): from 46 s (66 atoms, 9 k-points, bands at 20 k-points) to 2.4 min (132 atoms, 6 k-points, bands at 14 k-points) on 16 vCPUs (AMD EPYC), summing to 4.1 min.", "Our DFT code, r²SCAN single point with band energies (22 atoms, 3×3×3 k-mesh, bands at 1 k-point): 18 s on 4 vCPUs (Intel Xeon).", "Our DFT code, HSE06 single point with band energies (22 atoms, 3×3×3 k-mesh, bands at 4 k-points): 2.0 min on 16 vCPUs (AMD EPYC).", "Our DFT code, HSE06 single point (88 atoms, 2 k-points, cell with vacuum): 60 min on 32 vCPUs (Intel Xeon).", "Our DFT code, HSE06 single point, 2 runs (44 atoms, 4 k-points, cell with vacuum): 14 to 18 min each on 16 vCPUs (Intel Xeon).", "Together these used 50 vCPU-hours.", "These runs were for 3 cuts of its faces together."]}}